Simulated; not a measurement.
{"formula": "CrMnFe", "space_group": "P-3m1", "property": "relaxed structure and formation energy", "method": {"name": "r²SCAN", "program": "dft", "known_error": "On magnetic metals in our tests, it missed measured formation enthalpies by 0.08 eV per atom and volumes by 2% on average. Its competing phases and elements may have used any of our builds. Put on one zero, their energies agreed within 0.13 meV per atom in nine of ten, but about one magnetic run in fifty ended in another state."}, "notes": ["A learned potential took the relaxation's first steps, and DFT finished it. No distortion of lower symmetry was looked for, except any that an order of spins or orbitals brings, so the crystal may be unstable against one.", "The hull is built from a list of measured and predicted phases of these elements, in the same method. Most of those were relaxed by a learned potential and then loosely by DFT, which in a few left the potential's cell as it was.", "In our tests the cohesive energies of 22 transition metals missed by 0.4 eV per atom on average, and a compound carries its elements' errors in proportion.", "The states at the Fermi level are averaged over about 0.1 eV.", "Our list of phases has no other structure of this formula, so none was compared.", "r²SCAN puts the magnetic metals Cr, Fe and Co too low in energy beside many of their compounds, so one that has been made can seem unstable, most of all where that element is among its competing phases. In our tests, the formation energies of CoSb, Co₂P, Zr₂Co, HfCo₂, FeGe, FeSi and Cr₃Si lay about 0.1 to 0.2 eV per atom above measured ones, but those of Pt's alloys with Cr or Fe (CrPt₃, FePt, FePt₃ and Fe₃Pt) lay about as far below.", "r²SCAN can give a metal moments that are too large, or that the real one lacks, and can choose the wrong order.", "r²SCAN's large moments on Mn made several metals' volumes over 5% too large in our tests."], "structure": {"cell": {"a": 4.085, "c": 5.233}, "sites": [["Cr", "2d", "1/3", "2/3", 0.0854], ["Mn", "2c", 0, 0, 0.2476], ["Fe", "2d", "1/3", "2/3", 0.5698]], "relaxed_in": "r²SCAN", "before_relaxation": {"source": "a calculated one from the Alexandria database", "space_group": "P-3m1", "cell": {"a": 3.968, "c": 4.96}, "sites": [["Cr", "2d", "1/3", "2/3", 0.0898], ["Mn", "2c", 0, 0, 0.2487], ["Fe", "2d", "1/3", "2/3", 0.5797]]}}, "values": {"formation_energy_eV_per_atom": 0.104, "energy_above_hull_meV_per_atom": 104, "cohesive_energy_eV_per_atom": 3.69, "band_gap_eV": 0.0, "states_at_fermi_level_per_eV_per_atom": 0.97, "unenhanced_sommerfeld_coefficient_mJ_per_K2_per_mol_of_atoms": 2.28, "density_g_per_cm3": 7.15, "volume_Å3_per_atom": 12.6, "magnetic_order": "antiferromagnetic", "kind_of_order_is_decided_in_this_method": true, "net_moment_μB_per_formula_unit": 0.0, "dimensions_of_bonding": 3, "is_polar": false, "nearest_neighbours_Å": {"Fe–Fe": 2.47, "Cr–Mn": 2.51}, "neighbours": {"Cr": "6 Mn (3 at 2.51 and 3 at 2.93 Å), 3 Cr at 2.52 Å and 5 Fe (1 at 2.53, 1 at 2.70 and 3 at 2.97 Å)", "Mn": "6 Cr (3 at 2.51 and 3 at 2.93 Å), 6 Fe (3 at 2.54 and 3 at 2.90 Å) and 2 Mn at 2.59 and 2.64 Å", "Fe": "3 Fe at 2.47 Å, 5 Cr (1 at 2.53, 1 at 2.70 and 3 at 2.97 Å) and 6 Mn (3 at 2.54 and 3 at 2.90 Å)"}, "lowest_mixture_of_other_formulas": [{"formula": "Cr", "share_of_atoms": 0.333}, {"formula": "Fe", "share_of_atoms": 0.333}, {"formula": "Mn", "share_of_atoms": 0.333}], "energy_above_that_mixture_meV_per_atom": 104}, "notes_on_the_results": {"notes": ["The formation energy is relative to antiferromagnetic bcc Cr, antiferromagnetic δ-Mn (lower in r²SCAN than its usual form) and ferromagnetic bcc Fe."]}, "run_times": {"relaxation_and_ground_state": ["The learned potential PET-OMat, first guess at the structure, which DFT may not use (6 atoms): 9 s on 4 vCPUs (AMD EPYC).", "r²SCAN single point, 5 runs (6 atoms, spin-polarised): from 23 s (144 k-points) to 6.6 min (525 k-points, light settings) on 4 vCPUs (Intel Xeon), summing to 18 min.", "r²SCAN relaxation, 3 runs (spin-polarised): from 15 s (6 atoms, 800 k-points, 7 steps) to 59 s (12 atoms, 288 k-points, 9 steps) on 16 vCPUs (Intel Xeon), summing to 92 s.", "r²SCAN single point, 40 runs: from 13 s (6 atoms, 525 k-points, light settings) to 77 s (6 atoms, 525 k-points, spin-polarised, light settings) on 4 vCPUs (Intel Xeon), summing to 20 min.", "r²SCAN single point, 17 runs (12 atoms, spin-polarised): from 10 s to 27 s (both of those: 288 k-points, light settings) on 16 vCPUs (Intel Xeon), summing to 5.1 min.", "r²SCAN single point with band energies (12 atoms, 576 k-points, bands at 206 k-points, spin-polarised): 32 s on 16 vCPUs (Intel Xeon).", "Together these used 4.5 vCPU-hours."]}}